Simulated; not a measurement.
{"formula": "MnSb3(PO4)6", "space_group": "P1", "property": "electronic permittivity and Born charges", "method": {"name": "HSE06 perturbation theory, with the ions held, on the structure from r²SCAN+U (U = 1.7 eV on Mn), in its magnetic order", "program": "dft", "known_error": "In our tests of HSE06 on 15 magnetic insulators, beside four in which it gave no value or didn't finish, the electronic permittivity was typically 6% from the measured one, and no crystal's mean error was much over 10%, except in two compounds of Eu, whose values were 20 and 51% too high."}, "notes": ["The indices and the reflectance, at normal incidence, hold well below the gap and above the vibrations, and the polarisability is by Clausius and Mossotti's relation. A single permittivity is a mean over directions, and the single index and the reflectance follow from the mean electronic permittivity. The principal indices are listed lowest first, and the birefringence is their spread.", "Tensors have x along a and y in the plane of a and b, and a Born tensor is that of the atom at its site's listed position, with a row for each direction of the field. An element's sites are numbered in the structure's order.", "The structure's stability wasn't tested in HSE06.", "The values leave out spin–orbit coupling.", "The remaining notes are on the crystal's structure and ground state.", "In our tests on oxides, the gap in r²SCAN with a U missed measured ones by 0.5 eV on average, and was about as often too wide as too narrow.", "r²SCAN+U can choose the wrong magnetic order, or give one to a crystal that really has none.", "With a U, an order of the d orbitals can distort a crystal far more than it really does."], "caution": "Some of these results are doubtful; see the notes after them.", "values": {"electronic_permittivity": 2.79, "refractive_index": 1.67, "principal_refractive_indices": [1.648, 1.676, 1.685], "birefringence": 0.037, "reflectance_below_the_gap": 0.063, "electronic_polarisability_Å3_per_formula_unit": 39.5, "electronic_permittivity_tensor": [[2.83, 0.02, -0.01], [0.02, 2.77, 0.04], [-0.01, 0.04, 2.75]], "born_charges_e": [{"site": "Mn", "mean": 3.67, "tensor": [[3.84, -0.19, -0.05], [0.49, 3.56, 0.26], [-0.15, 0.24, 3.61]]}, {"site": "Sb1", "mean": 5.21, "tensor": [[5.11, -0.27, -0.03], [0.3, 5.22, 0.02], [-0.02, -0.04, 5.29]]}, {"site": "Sb2", "mean": 5.24, "tensor": [[5.3, -0.49, 0.06], [0.41, 5.13, 0.17], [0.06, 0.11, 5.3]]}, {"site": "Sb3", "mean": 5.11, "tensor": [[5.17, -0.52, 0.03], [0.51, 5.16, -0.11], [-0.01, -0.02, 5.01]]}, {"site": "P1", "mean": 4.08, "tensor": [[3.84, 0.76, 0.25], [-0.42, 4.34, -0.28], [0.8, 0.07, 4.07]]}, {"site": "P2", "mean": 4.04, "tensor": [[4.13, 0.47, -0.43], [-0.83, 4.07, 0.07], [-0.56, -0.91, 3.93]]}, {"site": "P3", "mean": 3.86, "tensor": [[3.83, 0.4, -0.51], [-0.66, 4.02, 0.31], [-0.56, -0.74, 3.73]]}, {"site": "P4", "mean": 3.79, "tensor": [[3.71, 0.86, 0.06], [-0.28, 3.8, -0.35], [0.87, 0.25, 3.86]]}, {"site": "P5", "mean": 4.05, "tensor": [[4.34, 0.67, 0.19], [-0.52, 3.79, 0.33], [-0.45, 0.68, 4.01]]}, {"site": "P6", "mean": 4.04, "tensor": [[4.27, 0.83, 0.21], [-0.56, 3.9, 0.29], [-0.39, 0.99, 3.93]]}, {"site": "O1", "mean": -1.83, "tensor": [[-2.0, 0.96, 0.39], [1.07, -2.13, -0.56], [0.62, -0.82, -1.36]]}, {"site": "O2", "mean": -1.72, "tensor": [[-1.14, -0.49, -0.55], [-0.25, -2.0, -0.94], [-0.36, -0.94, -2.03]]}, {"site": "O3", "mean": -1.84, "tensor": [[-1.31, -0.47, 0.55], [-0.44, -1.74, 1.0], [0.44, 0.82, -2.47]]}, {"site": "O4", "mean": -1.82, "tensor": [[-3.06, 0, 0.84], [0.35, -1.04, -0.1], [1.17, 0.09, -1.36]]}, {"site": "O5", "mean": -1.55, "tensor": [[-1.4, 0.28, -0.35], [0.43, -1.54, 0.56], [-0.43, 0.57, -1.72]]}, {"site": "O6", "mean": -1.84, "tensor": [[-1.22, -0.65, 0.32], [-0.49, -2.95, 0.61], [0.38, 0.94, -1.36]]}, {"site": "O7", "mean": -1.86, "tensor": [[-2.98, -0.56, -0.72], [-0.49, -1.2, -0.11], [-1.03, -0.19, -1.41]]}, {"site": "O8", "mean": -1.88, "tensor": [[-1.32, 0.39, 0.66], [0.46, -1.83, -1.04], [0.58, -0.73, -2.48]]}, {"site": "O9", "mean": -1.81, "tensor": [[-1.2, 0.36, 0.56], [0.39, -1.83, -1.09], [0.43, -0.75, -2.38]]}, {"site": "O10", "mean": -1.79, "tensor": [[-2.93, -0.53, -0.6], [-0.53, -1.14, -0.09], [-0.87, -0.15, -1.3]]}, {"site": "O11", "mean": -1.81, "tensor": [[-1.16, -0.55, 0.28], [-0.4, -2.93, 0.58], [0.3, 0.87, -1.34]]}, {"site": "O12", "mean": -1.78, "tensor": [[-1.67, 0.42, -0.58], [0.62, -1.65, 0.8], [-0.63, 0.71, -2.02]]}, {"site": "O13", "mean": -1.81, "tensor": [[-1.31, -0.49, 0.55], [-0.34, -1.72, 0.97], [0.25, 0.81, -2.4]]}, {"site": "O14", "mean": -1.84, "tensor": [[-3.07, -0.09, 0.74], [0.15, -1.08, -0.04], [1.11, 0.08, -1.37]]}, {"site": "O15", "mean": -1.74, "tensor": [[-1.17, -0.33, -0.39], [-0.12, -1.98, -0.83], [-0.27, -0.97, -2.08]]}, {"site": "O16", "mean": -1.87, "tensor": [[-2.1, 1.0, 0.42], [1.09, -2.09, -0.57], [0.66, -0.78, -1.4]]}, {"site": "O17", "mean": -1.89, "tensor": [[-2.18, -0.05, -1.25], [0.07, -1.07, -0.04], [-0.99, -0.17, -2.43]]}, {"site": "O18", "mean": -1.59, "tensor": [[-1.35, 0.42, -0.23], [0.61, -2.15, 0.55], [-0.39, 0.59, -1.28]]}, {"site": "O19", "mean": -1.85, "tensor": [[-1.72, -1.09, -0.41], [-0.79, -2.48, -0.59], [-0.46, -0.91, -1.35]]}, {"site": "O20", "mean": -1.69, "tensor": [[-2.02, -0.26, 1.04], [0.01, -1.05, 0.01], [1.01, 0.21, -2.02]]}, {"site": "O21", "mean": -1.8, "tensor": [[-1.7, -1.18, -0.55], [-0.75, -2.36, -0.6], [-0.55, -1.0, -1.35]]}, {"site": "O22", "mean": -1.76, "tensor": [[-2.06, -0.38, 0.95], [-0.16, -1.19, 0.13], [0.88, 0.2, -2.03]]}, {"site": "O23", "mean": -1.88, "tensor": [[-1.49, 0.7, -0.32], [1.0, -2.78, 0.68], [-0.55, 0.86, -1.35]]}, {"site": "O24", "mean": -1.83, "tensor": [[-2.0, 0.06, -1.15], [0.09, -1.04, 0.02], [-0.9, 0.02, -2.46]]}]}, "structure": {"cell": {"a": 8.253, "b": 8.299, "c": 8.8, "alpha": 62.09, "beta": 89.97, "gamma": 60.62}, "sites": [["Mn", "1a", 0, 0, 0], ["Sb", "1a", 0.2098, 0.5802, 0.6294], ["Sb", "1a", 0.4932, 0.0098, 0.4859], ["Sb", "1a", 0.7017, 0.5938, 0.1119], ["P", "1a", 0.0991, 0.0843, 0.2974], ["P", "1a", 0.3153, 0.0802, 0.8133], ["P", "1a", 0.386, 0.5055, 0.3069], ["P", "1a", 0.5989, 0.514, 0.8068], ["P", "1a", 0.8166, 0.8005, 0.3028], ["P", "1a", 0.8922, 0.7933, 0.813], ["O", "1a", 0.0935, 0.672, 0.7904], ["O", "1a", 0.1304, 0.0386, 0.1496], ["O", "1a", 0.1377, 0.885, 0.4779], ["O", "1a", 0.1758, 0.0106, 0.8551], ["O", "1a", 0.195, 0.6576, 0.1671], ["O", "1a", 0.2357, 0.3023, 0.7931], ["O", "1a", 0.2398, 0.147, 0.3253], ["O", "1a", 0.3453, 0.111, 0.6306], ["O", "1a", 0.3734, 0.479, 0.4925], ["O", "1a", 0.4565, 0.448, 0.7944], ["O", "1a", 0.4884, 0.2739, 0.3373], ["O", "1a", 0.5164, 0.917, 0.9602], ["O", "1a", 0.5233, 0.7293, 0.6225], ["O", "1a", 0.5355, 0.5711, 0.2669], ["O", "1a", 0.559, 0.5715, 0.954], ["O", "1a", 0.6146, 0.9125, 0.329], ["O", "1a", 0.7393, 0.904, 0.637], ["O", "1a", 0.8039, 0.3441, 0.8451], ["O", "1a", 0.835, 0.6287, 0.2656], ["O", "1a", 0.836, 0.9745, 0.1563], ["O", "1a", 0.8671, 0.9613, 0.8509], ["O", "1a", 0.8787, 0.6087, 0.9656], ["O", "1a", 0.8901, 0.2734, 0.2588], ["O", "1a", 0.9721, 0.6595, 0.4864]], "relaxed_in": "r²SCAN+U (U = 1.7 eV on Mn)", "starting_structure": "a calculated one from the Alexandria database"}, "ground_state": {"method": "r²SCAN+U", "program": "dft", "energy_above_hull_meV_per_atom": 0, "magnetic_order": "ferromagnetic", "kind_of_order_is_decided_in_this_method": false}, "notes_on_the_results": {"notes": ["Where the gap without exact exchange is narrow or closed, as it is here, HSE06's electronic permittivity can be far off.", "The remaining notes are on the crystal's structure and ground state.", "The crystal's relaxation began in space group R3 with 34 atoms in the primitive cell, and didn't keep that symmetry.", "The magnetic order is undecided, since the lowest states are too close to rank with confidence. The spins lie 8.3 Å or more apart and hardly couple, so they would be paramagnetic at all but the lowest temperatures."]}, "run_times": {"this_property": ["HSE06 single point (34 atoms, 3×3×3 k-mesh, spin-polarised): 22 min on 16 vCPUs (Intel Xeon).", "HSE06 DFPT permittivity and Born charges with their ground state (34 atoms, 3×3×3 k-mesh, further k-points of its own for the field's response, spin-polarised): 23 min on 32 vCPUs (Intel Xeon).", "Together these used 18 vCPU-hours."]}}